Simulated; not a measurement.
{"step": "Al(CH3)3I* + Cu* → Al(CH3)2I* + Cu(CH3)*", "face": "θ-CuAl₂(101)", "about": "Part of a network of reactions for the thermal atomic layer deposition of CuAl2 on itself. The slab was cut from the crystal at rev-vdW-DF2's lattice (a = 6.044, c = 4.870 Å), and is 6.3 Å thick, with its lowest 42% of atoms held and Al and Cu outermost. In rev-vdW-DF2 its surface energy is 20% above that of the lowest face that was tried, (001), at chemical potentials midway between those of the film's equilibria with its two neighbouring solids. In rev-vdW-DF2's tests of this slab with Cl, CO and an adatom, a finer k-mesh than the energies' moved an energy of adsorption by up to 0.03 eV (2.5%), a wider cell (where the site was the same) by 0.01 eV (1.1%), and more held layers by 0.11 eV (10.4%), where the percentages are of those energies' mean size. By rev-vdW-DF2's static energies this ending would take up more Al even at the film's Al-poor limit, so a lone fragment here binds to a face that would probably be partly covered. The film is taken to be this form of the crystal, though it may grow in another, or be amorphous.", "method": "Plane-wave PAW DFT in our DFT code. rev-vdW-DF2 made the structures and vibrations, from starts that learned potentials proposed, and r²SCAN+rVV10, optB88-vdW and RPBE are single points on those structures. optB88-vdW is close kin to rev-vdW-DF2, so their agreement shows little, and RPBE has no dispersion, so it binds large fragments too weakly. A star marks what is adsorbed. Each fragment is alone in its cell on a clean face, where a film that grows is crowded and rough. Energies are electronic, with no zero-point energy unless they say so. The slab is Al48Cu24, with its lowest 30 atoms held, in a cell of 1.41 nm² by 25 Å, with a dipole correction. Its k-mesh is 2×2 shifted for structures and 3×3 shifted for energies, which are extrapolated from a Gaussian smearing of 0.2 eV. Each energy had a search for lower electronic states. rev-vdW-DF2's also tested for a magnet, and the other methods have spin only where it found one. Wavenumbers are with the slab held still, so by the reduced mass the stretch of a bond to one of its atoms is too low, by up to about half where that atom is much the lighter. Reactants and products are each at their lowest found, and apart, from runs that aren't among those timed here. Atoms count as bonded within 1.22 times the sum of their covalent radii plus 0.1 Å, and hollows of different stacking aren't told apart.", "search": "The learned potential PET-MAD began 18 scans and 40 guesses with the bonds half made, and refined the lowest, which it also tried at 24 other places. Another learned potential climbed from 32 copies of the lowest tops. DFT tried 2 of the lowest paths, and a lower one may exist. Moves between sites and conformers are taken to be faster than the step. One calculator jumped between all these structures, which is the likely cause of any warning on its trajectory's energy.", "known_errors": ["Against 15 barriers of small molecules on Ru, Rh, Ir and NiAl, derived from measurements (three are those of functionals that match molecular beams, one of them RPBE), the mean absolute error was 0.41 eV (46% of the mean size) in rev-vdW-DF2, 0.50 (55%) in r²SCAN+rVV10, 0.35 (39%) in optB88-vdW and 0.16 (18%) in RPBE. On average rev-vdW-DF2 put the 7 from the gas 0.56 eV (77%) too low, the 5 splittings on the surface 0.29 eV (31%) too low and the 3 recombinations 0.28 eV (22%) too high. In rev-vdW-DF2, 29 differences between them of over 0.2 eV (0.87 on average) were 58% off, and 86% had the right sign. So rev-vdW-DF2 missed our pass mark (0.2 eV and 25%, with differences under 50% off and 85% right in sign). RPBE met it. Trends between faces are barely tested. No measured case had a halogen, a precursor or a large ligand, or was on Mo or a silicide.", "In all 26 whole reactions that were checked against tabulated enthalpies (of metal halides, carbonyls and RuO₄), all four methods put the way from the gaseous precursor to the film too far uphill, by a mean 1.6 to 1.9 eV a molecule (47% to 57% of the mean size). Their spread doesn't show this error, and how it's shared among the steps is unknown.", "A random 162 steps were searched again on PET-MAD alone, about three times as hard and from another seed. In rev-vdW-DF2 its top was over 0.1 eV lower (about 14% of a typical barrier) in 24, and that much higher in 11. Only 10 of the lower ones were converged saddles that lead to the products, and those were at most 0.5 eV lower.", "As a test of the program alone, VASP made r²SCAN+rVV10 single points on the same structures for 1099 steps of smaller fragments without spin. Its barriers differed from our DFT code's by a mean 0.004 eV (0.6% of their mean size), and by at most 0.03."], "outcome": "The top is a saddle that was converged on DFT's forces, with a negative curvature along its mode. DFT relaxations from its two sides gave the structures before and after it. Those could stop at 0.05 eV/Å, so either may be a shelf and no true minimum. It's the highest point of a path of several stages, not all of which DFT followed.", "top_above_the_reactants_eV": {"rev-vdW-DF2": 0.53, "r²SCAN+rVV10": 0.56, "optB88-vdW": 0.56, "RPBE": 0.57, "range": "0.04 eV, 7% of their mean size (0.03 eV without RPBE)"}, "reaction_energy_eV": {"rev-vdW-DF2": -0.29, "r²SCAN+rVV10": -0.5, "optB88-vdW": -0.19, "RPBE": -0.04, "range": "0.46 eV, 180% of their mean size (0.31 eV without RPBE)", "signs": "agree"}, "rates": {"about": "By transition-state theory, at kT/h over the highest in free energy of the top and the two sides, with no tunnelling, diffusion or count of equivalent paths. Where two fragments meet, a constant is per site, and is to be multiplied by both coverages. The adsorbate's atoms vibrate harmonically on a rigid slab, with imaginary modes and those under 50 cm⁻¹ raised to that, which understates the entropy of what is loosely bound.", "°C": [200, 300, 400], "forward": {"rev-vdW-DF2_zero_point_change_to_the_top_eV": 0.0, "rev-vdW-DF2_prefactor_over_the_top_at_300_°C_per_s": "1.2e+12", "log10_rate_constant_per_s": {"rev-vdW-DF2": [6.4, 7.4, 8.1], "r²SCAN+rVV10": [6.1, 7.1, 7.9], "optB88-vdW": [6.1, 7.1, 7.9], "RPBE": [5.9, 7.0, 7.8], "range": [0.5, 0.4, 0.3], "range_without_RPBE": [0.3, 0.3, 0.2]}}, "backward": {"rev-vdW-DF2_zero_point_change_to_the_top_eV": 0.02, "rev-vdW-DF2_prefactor_over_the_top_at_300_°C_per_s": "5.4e+12", "log10_rate_constant_per_s": {"rev-vdW-DF2": [3.8, 5.4, 6.5], "r²SCAN+rVV10": [1.2, 3.2, 4.6], "optB88-vdW": [4.6, 6.0, 7.0], "RPBE": [6.0, 7.2, 8.0], "range": [4.8, 4.0, 3.4], "range_without_RPBE": [3.4, 2.8, 2.4]}}}, "in_rev-vdW-DF2": {"apart": {"Al(CH3)3I*": "I to 1 Al and 1 Cu", "Cu*": "Cu to 5 Al and 1 Cu", "Al(CH3)2I*": "Al to 1 Al and 1 Cu; I to 1 Al and 1 Cu", "Cu(CH3)*": "Cu to 5 Al and 1 Cu; C to 1 Al"}, "along_the_path": {"before": {"eV_against_the_top_on_the_structures_mesh": -0.56, "parting_Al1–C10_Å": 2.02, "forming_C10–Cu15_Å": 2.44, "bonded": "I to 1 Al and 1 Cu; Cu to 5 Al and 1 Cu"}, "top": {"eV_against_the_top_on_the_structures_mesh": 0.0, "parting_Al1–C10_Å": 2.62, "forming_C10–Cu15_Å": 2.1, "bonded": "C to 1 Al; Cu to 5 Al and 1 Cu"}, "after": {"eV_against_the_top_on_the_structures_mesh": 0.0, "parting_Al1–C10_Å": 2.75, "forming_C10–Cu15_Å": 2.19, "bonded": "C to 1 Al; Cu to 5 Al and 1 Cu"}}, "at_the_top": {"bonds_to_the_slab_Å": {"C10–Al(s)": [2.35], "Cu15–Al(s)": [2.44, 2.45, 2.53, 2.61, 2.82], "Cu15–Cu(s)": [2.52]}, "own_bonds_Å": {"Al1–C2": 1.96, "Al1–C6": 1.95, "Al1–I14": 2.6, "C10–Cu15": 2.1}, "bader_charge_e": -1.36, "bader_charges_e": {"Al1": 2.19, "C2": -0.73, "C6": -0.73, "C10": -0.59, "I14": -0.72, "Cu15": -0.8}, "work_function_eV": {"clean": 4.6, "with_it": 4.3}, "d_band_centre_of_the_bonded_atoms_when_clean_eV": -3.3, "largest_move_of_a_slab_atom_Å": 0.21, "wavenumbers_cm-1": "22i 9 19 28 67 75 82 95 97 119 122 130 136 138 158 170 202 257 384 562 584 592 614 668 697 718 803 1045 1184 1188 1365 1385 1394 1397 1401 1407 2868 2930 2932 2962 2997 2999 3001 3008 3017", "structure_Å": "Al1 0.00 0.00 3.99; C2 1.85 -0.64 4.04; H3 2.12 -1.20 3.14; H4 2.56 0.20 4.15; H5 2.00 -1.30 4.91; C6 -0.89 1.15 5.29; H7 -1.83 1.57 4.91; H8 -1.13 0.59 6.20; H9 -0.24 1.99 5.59; C10 0.10 1.74 2.02; H11 0.79 0.89 2.14; H12 0.37 2.58 2.68; H13 -0.95 1.48 2.26; I14 -1.61 -1.55 2.67; Cu15 0.93 2.80 0.42; Al(s) -0.98 1.33 -0.02; Al(s) 1.30 3.04 -1.98; Al(s) -0.75 4.50 -0.61; Al(s) 2.33 0.62 -0.70; Cu(s) 3.36 2.93 -0.26; Al(s) 2.00 5.05 0.00"}}, "run_times": ["a search for a fragment's poses with the learned potential PET-MAD (86 atoms): 1,007 s on 16 vCPUs (Intel Xeon).", "a search for a step's saddles with the learned potential PET-MAD (87 atoms): 2,531 s on 16 vCPUs (Intel Xeon).", "rev-vdW-DF2 search for a saddle and its ends in our DFT code, with the learned potential PET-MAD choosing the steps (87 atoms): 666 s on 16 vCPUs (AMD EPYC).", "rev-vdW-DF2 relaxation of a slab in our DFT code (72 atoms): 53 s on 16 vCPUs (Intel Xeon).", "rev-vdW-DF2 single point on a slab in our DFT code, with a search for lower electronic states, 3 runs (72 to 87 atoms): 18 to 299 s each on 16 vCPUs (AMD EPYC, Intel Xeon).", "r²SCAN+rVV10 single point on a slab in our DFT code, with a search for lower electronic states, 2 runs (72 to 87 atoms): 255 to 322 s each on 16 vCPUs (Intel Xeon).", "optB88-vdW single point on a slab in our DFT code, with a search for lower electronic states, 2 runs (72 to 87 atoms): 32 to 316 s each on 16 vCPUs (Intel Xeon).", "RPBE single point on a slab in our DFT code, with a search for lower electronic states, 2 runs (72 to 87 atoms): 27 to 32 s each on 16 vCPUs (AMD EPYC).", "searches for saddles and their ends with a learned potential, and not DFT (87 atoms): 49 s on one shared H100.", "rev-vdW-DF2 force constants of an adsorbate by finite differences in our DFT code, 3 runs (87 atoms): 451 to 1,133 s each on 16 vCPUs (AMD EPYC, Intel Xeon)."]}